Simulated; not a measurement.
{"reaction": "Cu(OiPr) → CuH + Me2CO", "what": "β-Hydride elimination from OiPr in isopropoxocopper, in the gas", "ligands": {"OiPr": "isopropoxo"}, "about": "Each species is calculated as one uncharged molecule in vacuum, in its lowest form found, whatever its form in a real solid, liquid or vapour. Molecules are chosen to fill series, and some have never been made.", "series": ["β-Hydride elimination from OiPr in M(OiPr), in the gas", "β-Hydride elimination from X in CuX, in the gas"], "method": {"program": "The DFT code, in Gaussian basis sets, with all electrons and scalar relativity (X2C).", "structures": "Shapes, conformers and spins were searched with the learned potential OrbMol-v2. The lowest few of each spin were then relaxed in PBE0-D3(BJ), which also gave the harmonic vibrations. That used x2c-TZVPPall on C and H, and the energies' basis on other atoms.", "energies": "Single points on those structures, each with a search for lower electronic states, in x2c-TZVPPall (quadruple zeta from K on) with added diffuse functions, and with no counterpoise correction. Open shells are unrestricted, and so is a singlet where that lowers it. Each species has the spin that is lowest in ωB97M-V, which is the main method. ωB97M(2) is a double hybrid. Its second-order term can fail badly for a partly filled d shell, above all in the first row.", "CCSD(T)": "On restricted Hartree–Fock orbitals, in x2c-TZVPPall, plus MP2's change on going to x2c-QZVPPall with added diffuse functions. Hf to Hg instead have cc-pwCVTZ-PP and cc-pwCVQZ-PP, with core potentials. The valence is correlated, with any shells just under it, and the rest is frozen. It isn't extrapolated to a complete basis.", "thermal_terms": "An ideal gas at 1 bar, of rigid rotors with PBE0-D3(BJ)'s unscaled harmonic vibrations. The entropy of modes under about 100 cm⁻¹ is damped by Grimme's formula. Only one conformer counts, so entropies and free energies of floppy molecules are rough. All the methods share these terms, and the spin–orbit shift.", "charges_and_bond_orders": "Intrinsic charges and spin populations come from the DFT code's own form of intrinsic atomic orbitals, and bond orders are Wiberg–Mayer indices in similar orbitals.", "spin_orbit_coupling": "Only degenerate radicals' first-order lowering is counted, from their PBE0 orbitals, or for a free atom from the DFT code's built-in PBE atom."}, "check_against_measurements": "This kind of step is unchecked, as the check had no such case. On 16 measured enthalpies of reductive elimination (of H2, CH4, SiH4 or a halogen, mostly from groups 13 and 14), ωB97M-V is off by a mean of 11 kJ/mol (3.7%), and passes the marks that were set beforehand.", "check_of_the_search": "Of 139 random reactions that were searched again, with 2.5 times the effort and other random starts, 0 of 263 species and 2 of 32 saddles came out over 4 kJ/mol lower. The largest fall in a barrier was 41 kJ/mol (13%). The reaction enthalpies moved by a mean of 0.1 kJ/mol (0.04%). That leaves out 1 whose repeat hadn't ended.", "products_less_reactants": {"enthalpy_at_298_K_kJ_per_mol": {"ωB97M-V": 36.9, "PBE0-D3(BJ)": 43.2, "r²SCAN-D4": 46.1, "ωB97M(2)": 47.2, "CCSD(T)": 52.1}, "agreement": "The 5 values agree on its sign. They span 15 kJ/mol, or 41% of ωB97M-V's.", "its_parts_kJ_per_mol": {"ωB97M-V electronic energy": 54.5, "spin–orbit shift": 0.0, "PBE0-D3(BJ) zero-point energy": -23.2, "heating to 298 K": 5.5}, "PBE0-D3(BJ)_entropy_at_298_K_J_per_mol_K": 153, "ωB97M-V_Gibbs_energy_at_1_bar_kJ_per_mol": {"298 K": -9, "500 K": -40, "700 K": -70}, "D3(BJ)_dispersion's_part_of_PBE0's_value_kJ_per_mol": 7.9}, "barrier": {"path": "One step, in the reactant's spin, in which a hydrogen moves from the ligand's β carbon to the centre, through a four-membered ring. No other mechanism was searched, and one may be faster.", "search": "It's the lowest found in 16 tries with the learned potential OrbMol-v2, refined in PBE0-D3(BJ). It was followed downhill to both sides in PBE0-D3(BJ) too.", "check_against_measurements": "This reaction counts as unchecked, as the check had too few cases like it. A check on 9 measured activation energies (of β-hydride elimination from alkyls of B, Al and Ga, and of the decay of SiH4, Si2H6 and GeH4) missed its marks, as only 5 gave a saddle in PBE0. With ωB97M-V added for such saddles, 9 of the same cases give one, and ωB97M-V is off by a mean of 10 kJ/mol (6.3%), and most on Si2H6, whose saddle lies under its products. Its changes between like molecules are 83% off, and too few are clear for a verdict.", "from_the_separate_reactants_to_the_saddle_without_tunnelling": {"enthalpy_at_298_K_kJ_per_mol": {"ωB97M-V": 95.4, "PBE0-D3(BJ)": 97.3, "r²SCAN-D4": 95.6, "ωB97M(2)": 97.2, "CCSD(T)": 89.9}, "agreement": "The 5 values agree on its sign. They span 7 kJ/mol, or 8% of ωB97M-V's.", "its_parts_kJ_per_mol": {"ωB97M-V electronic energy": 111.4, "spin–orbit shift": 0.0, "PBE0-D3(BJ) zero-point energy": -15.5, "heating to 298 K": -0.5}, "PBE0-D3(BJ)_entropy_at_298_K_J_per_mol_K": -6, "ωB97M-V_Gibbs_energy_at_1_bar_kJ_per_mol": {"298 K": 97, "500 K": 98, "700 K": 98}, "D3(BJ)_dispersion's_part_of_PBE0's_value_kJ_per_mol": -0.3}, "saddle_in_PBE0-D3(BJ)": {"imaginary_wavenumber_cm⁻¹": 814, "breaking": [{"bond": "C–H", "length_Å": 1.519, "order": 0.48}, {"bond": "Cu–O", "length_Å": 1.945, "order": 0.2}], "forming": [{"bond": "Cu–H", "length_Å": 1.6, "order": 0.23}], "moving_hydrogen's_intrinsic_charge_e": -0.25, "centre's_intrinsic_charge_e": 0.8, "atoms_Å": "Cu 0.000 0.000 0.000; C 1.133 -2.658 1.158; C 1.336 -1.159 1.103; C 2.788 -0.738 1.172; O 0.495 -0.440 1.829; H 1.745 -3.186 0.427; H 0.084 -2.909 1.009; H 1.420 -2.984 2.163; H 1.175 -1.010 -0.400; H 3.146 -0.981 2.177; H 2.883 0.338 1.031; H 3.406 -1.260 0.440"}}, "rates": {"method": "Transition-state theory for this one path, with no tunnelling or recrossing. It's capped where the step or its reverse would outrun the collisions of hard spheres 5 Å across. It's the forward rate alone, in the high-pressure limit, so a small molecule at a reactor's pressure can be far slower, and a surface far faster. The rates aren't checked against measurements, and an error of 10 kJ/mol changes one 8-fold at 300 °C. The methods share their entropies, whose error can be tenfold too, and isn't in the spread.", "200 °C": {"log10_of_the_rate_per_s": {"ωB97M-V": 2.2, "PBE0-D3(BJ)": 2.0, "r²SCAN-D4": 2.2, "ωB97M(2)": 2.0, "CCSD(T)": 2.8}, "spread_across_methods_in_powers_of_ten": 0.8, "in_ωB97M-V": {"set_by": "the saddle", "ΔH_kJ_per_mol": 96, "log10_of_the_prefactor_of_exp(−ΔH/RT)_per_s": 12.8}}, "300 °C": {"log10_of_the_rate_per_s": {"ωB97M-V": 4.2, "PBE0-D3(BJ)": 4.0, "r²SCAN-D4": 4.2, "ωB97M(2)": 4.0, "CCSD(T)": 4.7}, "spread_across_methods_in_powers_of_ten": 0.7, "in_ωB97M-V": {"set_by": "the saddle", "ΔH_kJ_per_mol": 95, "log10_of_the_prefactor_of_exp(−ΔH/RT)_per_s": 12.9}}, "400 °C": {"log10_of_the_rate_per_s": {"ωB97M-V": 5.6, "PBE0-D3(BJ)": 5.4, "r²SCAN-D4": 5.6, "ωB97M(2)": 5.4, "CCSD(T)": 6.0}, "spread_across_methods_in_powers_of_ten": 0.6, "in_ωB97M-V": {"set_by": "the saddle", "ΔH_kJ_per_mol": 95, "log10_of_the_prefactor_of_exp(−ΔH/RT)_per_s": 13.0}}}, "species": [{"species": "Cu(OiPr)", "name": "isopropoxocopper", "formula": "C3H7CuO", "spin": "singlet", "spins_tried": ["singlet", "triplet"], "starts_relaxed": {"by the learned potential": 30, "by DFT, until clearly higher": 4}, "in_PBE0-D3(BJ)": {"bonds_to_the_centre": [{"ligand": "OiPr", "count": 1, "distances_Å": {"Cu–O": 1.774}, "bond_order": 0.68, "relaxed_force_constant_N_per_m": 278, "ligand's_intrinsic_charge_e": -0.59}], "centre's_charge_e": {"intrinsic": 0.58, "Bader": 0.55}, "dipole_moment_D": 3.11, "highest_filled_level_eV": -6.37, "orbital_gap_eV": 3.84, "zero_point_energy_kJ_per_mol": 254.4, "entropy_at_298_K_J_per_mol_K": 339, "strongest_harmonic_infrared_bands_[cm⁻¹,km/mol]": [[1002, 45], [1197, 89], [1334, 48], [3097, 81], [3130, 46]], "atoms_Å": "Cu 0.000 0.000 0.000; C 0.784 -2.805 -1.414; C 0.553 -1.530 -2.207; C 1.863 -0.823 -2.510; O -0.373 -0.686 -1.593; H 1.426 -3.507 -1.952; H -0.166 -3.294 -1.198; H 1.270 -2.563 -0.461; H 0.095 -1.813 -3.169; H 2.363 -0.554 -1.571; H 1.678 0.094 -3.071; H 2.543 -1.456 -3.086"}}, {"species": "CuH", "name": "copper monohydride", "formula": "HCu", "spin": "singlet", "spins_tried": ["singlet", "triplet"], "starts_relaxed": {"by the learned potential": 14, "by DFT, until clearly higher": 2}, "in_PBE0-D3(BJ)": {"bonds_to_the_centre": [{"ligand": "H", "count": 1, "distances_Å": {"Cu–H": 1.461}, "bond_order": 0.94, "relaxed_force_constant_N_per_m": 223, "ligand's_intrinsic_charge_e": -0.25}], "centre's_charge_e": {"intrinsic": 0.25, "Bader": 0.21}, "dipole_moment_D": 2.61, "highest_filled_level_eV": -6.66, "orbital_gap_eV": 4.7, "zero_point_energy_kJ_per_mol": 11.7, "entropy_at_298_K_J_per_mol_K": 196, "strongest_harmonic_infrared_bands_[cm⁻¹,km/mol]": [[1954, 57]], "atoms_Å": "Cu 0.000 0.000 0.000; H -1.442 0.007 -0.235"}}, {"species": "Me2CO", "name": "acetone", "formula": "C3H6O", "smiles": "CC(C)=O", "spin": "singlet"}], "run_times": ["search over shapes, conformers and spins, with the learned potential OrbMol-v2, 3 runs (2 to 12 atoms): 13 to 31 s each on 4 vCPUs (AMD EPYC, Intel Xeon).", "PBE0-D3(BJ) relaxations and vibrations, in the DFT code, 3 runs (2 to 12 atoms): 15 to 387 s each on 4 vCPUs (AMD EPYC).", "single points in four functionals, with PBE0's charges and bond orders, in the DFT code, 4 runs (2 to 12 atoms): 29 to 625 s each on 4 vCPUs (AMD EPYC).", "CCSD(T) in a triple-zeta basis, and MP2 in a quadruple-zeta one, in the DFT code, 2 runs (12 atoms): 66 to 117 s each on 16 vCPUs (AMD EPYC).", "CCSD(T) in a triple-zeta basis, and MP2 in a quadruple-zeta one, in the DFT code (2 atoms): 7 s on 4 vCPUs (AMD EPYC).", "CCSD(T) in a triple-zeta basis, and MP2 in a quadruple-zeta one, in the DFT code (10 atoms): 11 s on 8 vCPUs (AMD EPYC).", "search for the saddle point, with the learned potential OrbMol-v2 (12 atoms): 86 s on 4 vCPUs (AMD EPYC).", "PBE0-D3(BJ) saddle search and vibrations, in the DFT code (12 atoms): 356 s on 4 vCPUs (AMD EPYC)."]}